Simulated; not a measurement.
{"material": "Y₂Au on diamond(001)", "family": "contacts to diamond", "design": {"semiconductor": "diamond", "face": "(001)", "contact": "Y2Au", "termination": null}, "name": "Y₂Au on diamond(001)", "semiconductor": "diamond", "semiconductor_face": "(001)", "contact": "Y2Au", "contact_structure": "relaxed from COD 2018284", "contact_space_group": "Pnma", "spin": "none, so any magnetic order is left out", "terminating_element": null, "segregated_element": null, "method": "Periodic cells of alternating semiconductor and contact, each with two interfaces and its own orientation of the contact, which takes the strain. The learned potential PET-MAD chose each cell's endings and arrangement. Our DFT code then relaxed all but the semiconductor's middle in r²SCAN (PAW, 480 eV). A barrier joins r²SCAN's Fermi level to the bulk's HSE06 band edges through the electrostatic potential in that middle, with spin–orbit coupling in the valence edge. It and the interface energy are means of the cell's two interfaces. The interface energy is against the bulk semiconductor and the strained contact, whose strain energy is the learned potential's, at the chemical potentials given, which are in the middle of any range that is left free, and against the pure element for any added atoms. That with no reservoir has each cell at the potentials that favour it least, of those that the two crystals allow. A relaxation has settled once its forces are under 0.12 eV/Å and the next step promises under 0.03 eV, or once they are under 0.35 eV/Å and two steps have gained under 0.03 eV.", "check_against_measurements": {"summary": "This method failed its comparison with measurements on such contacts. Against published hole barriers of 38 contacts on bare or terminated diamond, it was 0.62 eV off (root mean square), and 0.31 eV too high on average. The difference between two contacts or terminations was 0.66 eV off, which ties with the 0.67 eV of predicting none. Compounds and interface energies are unchecked. That comparison came before terminated faces were made to keep their order, and a rerun of most of those cases was no better. The calculated gap is 5.30 eV, against a measured 5.47 (as quoted by Baumann and Nemanich, Journal of Applied Physics 83, 2072, 1998). So these values are this method's, and aren't known to be a real contact's.", "properties": {}}, "notes": ["with one cell, the barrier is that of the arrangement found, and another search could give a different one", "every interface is clean and at 0 K; the search lets the outer 3 to 4 Å of each crystal mix, which for a reactive metal can take up most or all of the contact, as that may be only 11 Å thick", "the search is short and can miss the lowest arrangement, and the barriers have no image lowering or band bending", "the k-mesh is shifted to leave out the zone's centre, so states at a band's very edge aren't sampled; a negative barrier means that the Fermi level lies in the band, and its size is rough", "VASP supplied the band edges' small steps from the k-mesh to the true extrema, and the spin–orbit shift"], "electron_barrier_eV": 4.39, "hole_barrier_eV": 0.91, "hse06_band_gap_eV": 5.3, "interface_energy_J_per_m2": 2.8, "interface_energy_with_no_reservoir_J_per_m2": 2.8, "values_are": "means over the cells", "cells_without_a_result": 0, "barrier_standard_error_eV": 0.14, "barrier_standard_error_is": "from the 0.14 eV by which such a contact's cells usually scatter", "chemical_potentials_against_the_elements_eV": {"C": 0.0, "Y": -0.55, "Au": -1.1}, "cells": [{"contact_face": "(001)", "contact_strains_percent": [5.7, 1.2], "area_angstrom2": 38.0, "formula": "C132Au9Y18", "electron_barrier_eV": 4.39, "hole_barrier_eV": 0.91, "interface_energy_J_per_m2": 2.8, "k_mesh": [6, 4, 1], "largest_force_eV_per_angstrom": 0.194, "relaxation_settled": true, "thickest_mixed_layer_angstrom": 0.0, "contact_atoms": 27, "contact_atoms_over_3.6_angstrom_from_the_semiconductors": 20, "structure_from_the_learned_potential": {"lattice_angstrom": [[5.035, 0.0, 0.0], [0.0, 7.553, 0.0], [1.732, 1.045, 39.121]], "species": ["Y", "Au", "Y", "Y", "Au", "Y", "C", "C", "C", "C", "C", "C", "C", "C", "C", "C", "C", "C", "C", "C", "C", "C", "C", "C", "C", "C", "C", "C", "C", "C", "C", "C", "C", "C", "C", "C", "C", "C", "C", "C", "C", "C", "C", "C", "C", "C", "C", "C", "C", "C", "C", "C", "C", "C", "C", "C", "C", "C", "C", "C", "C", "C", "C", "C", "C", "C", "C", "C", "C", "C", "C", "C", "C", "C", "C", "C", "C", "C", "C", "C", "C", "C", "C", "C", "C", "C", "C", "C", "C", "C", "C", "C", "C", "C", "C", "C", "C", "C", "C", "C", "C", "C", "C", "C", "C", "C", "C", "C", "C", "C", "C", "C", "C", "C", "C", "C", "C", "C", "C", "C", "C", "C", "C", "C", "C", "C", "C", "C", "C", "C", "C", "C", "C", "C", "C", "C", "C", "C", "Y", "Y", "Y", "Au", "Au", "Y", "Y", "Au", "Y", "Y", "Au", "Y", "Y", "Au", "Y", "Y", "Au", "Y", "Y", "Au", "Y"], "cartesian_positions_angstrom": [[2.495, 4.262, -13.2], [2.467, 7.15, -12.973], [5.032, 1.969, -11.276], [5.028, 5.314, -10.871], [2.51, 3.538, -10.505], [2.513, 0.012, -10.103], [4.231, 1.272, -8.863], [0.805, 1.271, -8.863], [0.81, 3.764, -8.849], [4.217, 3.771, -8.849], [4.202, 6.297, -8.844], [0.827, 6.287, -8.842], [3.866, 5.04, -8.032], [1.16, 2.513, -8.026], [3.877, 2.514, -8.026], [1.163, 5.03, -8.029], [1.144, -0.006, -8.024], [3.881, 0.003, -8.024], [2.521, 2.523, -7.216], [2.516, 5.035, -7.214], [2.514, 0.009, -7.207], [5.03, 5.031, -7.028], [5.03, 0.004, -7.025], [5.036, 2.519, -7.025], [2.519, 3.78, -6.282], [2.519, 1.264, -6.284], [2.516, 6.297, -6.284], [5.033, 6.291, -6.176], [0.001, 3.773, -6.177], [5.034, 1.261, -6.177], [3.76, 6.29, -5.338], [1.268, 3.775, -5.336], [3.767, 3.77, -5.34], [1.271, 1.256, -5.339], [1.27, 6.296, -5.339], [3.764, 1.258, -5.335], [3.766, 5.029, -4.452], [1.272, 0.0, -4.449], [1.269, 5.034, -4.449], [1.27, 2.514, -4.45], [3.764, 2.518, -4.449], [3.763, 7.549, -4.448], [2.518, 0.0, -3.561], [2.518, 2.518, -3.561], [2.518, 5.036, -3.561], [0.0, 0.0, -3.561], [0.0, 2.518, -3.561], [0.0, 5.036, -3.561], [2.518, 1.259, -2.67], [2.518, 3.777, -2.67], [2.518, 6.294, -2.67], [0.0, 1.259, -2.67], [0.0, 3.777, -2.67], [5.036, 6.294, -2.67], [3.777, 6.294, -1.78], [3.777, 1.259, -1.78], [3.777, 3.777, -1.78], [1.259, 6.294, -1.78], [1.259, 1.259, -1.78], [1.259, 3.777, -1.78], [3.777, 7.553, -0.89], [3.777, 2.518, -0.89], [3.777, 5.036, -0.89], [1.259, 7.553, -0.89], [1.259, 2.518, -0.89], [1.259, 5.036, -0.89], [0.0, 5.036, 0.0], [0.0, 0.0, 0.0], [0.0, 2.518, 0.0], [2.518, 5.036, 0.0], [2.518, 0.0, 0.0], [2.518, 2.518, 0.0], [0.0, 6.294, 0.89], [0.0, 1.259, 0.89], [0.0, 3.777, 0.89], [2.518, 6.294, 0.89], [2.518, 1.259, 0.89], [2.518, 3.777, 0.89], [1.259, 3.777, 1.78], [1.259, 6.294, 1.78], [1.259, 1.259, 1.78], [3.777, 3.777, 1.78], [3.777, 6.294, 1.78], [3.777, 1.259, 1.78], [1.259, 5.036, 2.67], [1.259, 7.553, 2.67], [1.259, 2.518, 2.67], [3.777, 5.036, 2.67], [3.777, 7.553, 2.67], [3.777, 2.518, 2.67], [2.518, 2.518, 3.561], [2.518, 5.036, 3.561], [2.518, 0.0, 3.561], [5.036, 2.518, 3.561], [5.036, 5.036, 3.561], [5.036, 0.0, 3.561], [2.51, 6.29, 4.44], [2.51, 3.779, 4.437], [2.514, 1.259, 4.447], [5.026, 6.293, 4.453], [-0.007, 1.262, 4.458], [-0.008, 3.776, 4.456], [1.267, 6.289, 5.332], [3.752, 3.774, 5.335], [3.757, 1.257, 5.346], [1.27, 1.257, 5.342], [1.269, 3.774, 5.332], [3.753, 6.292, 5.333], [1.258, 7.543, 6.229], [3.75, 2.522, 6.23], [1.263, 5.032, 6.229], [3.747, 5.032, 6.231], [1.263, 2.522, 6.226], [3.756, -0.009, 6.225], [-0.013, -0.009, 7.067], [5.024, 2.52, 7.064], [5.024, 5.03, 7.069], [2.511, -0.003, 7.17], [2.505, 2.515, 7.171], [2.505, 5.028, 7.18], [5.026, 1.256, 7.894], [5.017, 6.285, 7.924], [-0.017, 3.778, 7.921], [2.509, 1.258, 8.093], [2.502, 6.288, 8.101], [2.503, 3.772, 8.101], [1.146, 1.256, 8.891], [3.867, 1.256, 8.888], [1.136, 6.282, 8.924], [1.14, 3.775, 8.922], [3.869, 3.776, 8.926], [3.867, 6.279, 8.931], [0.812, 2.5, 9.728], [4.212, 2.495, 9.729], [0.789, 0.015, 9.729], [4.207, 0.014, 9.729], [0.831, 5.023, 9.78], [4.18, 5.026, 9.782], [2.516, 3.504, 11.104], [2.466, 6.547, 11.045], [0.008, 1.298, 11.701], [2.482, 0.787, 13.358], [1.223, 3.555, 13.715], [4.454, 6.006, 14.023], [3.905, 2.692, 15.129], [1.715, 4.864, 16.118], [1.676, 7.722, 16.111], [4.205, 5.531, 17.562], [4.171, 0.944, 17.59], [1.636, 2.96, 18.273], [1.68, 6.741, 19.661], [4.203, 4.614, 20.298], [4.189, 1.688, 20.403], [1.682, 3.875, 21.81], [1.674, 0.953, 21.966], [4.201, 6.422, 22.565], [4.202, 2.553, 23.93], [1.71, 4.643, 24.585], [1.686, 7.682, 24.776]]}, "structure_relaxed_in_r2scan": {"lattice_angstrom": [[5.035, 0.0, 0.0], [0.0, 7.553, 0.0], [1.701, 1.047, 39.042]], "species": ["Y", "Au", "Y", "Y", "Au", "Y", "C", "C", "C", "C", "C", "C", "C", "C", "C", "C", "C", "C", "C", "C", "C", "C", "C", "C", "C", "C", "C", "C", "C", "C", "C", "C", "C", "C", "C", "C", "C", "C", "C", "C", "C", "C", "C", "C", "C", "C", "C", "C", "C", "C", "C", "C", "C", "C", "C", "C", "C", "C", "C", "C", "C", "C", "C", "C", "C", "C", "C", "C", "C", "C", "C", "C", "C", "C", "C", "C", "C", "C", "C", "C", "C", "C", "C", "C", "C", "C", "C", "C", "C", "C", "C", "C", "C", "C", "C", "C", "C", "C", "C", "C", "C", "C", "C", "C", "C", "C", "C", "C", "C", "C", "C", "C", "C", "C", "C", "C", "C", "C", "C", "C", "C", "C", "C", "C", "C", "C", "C", "C", "C", "C", "C", "C", "C", "C", "C", "C", "C", "C", "Y", "Y", "Y", "Au", "Au", "Y", "Y", "Au", "Y", "Y", "Au", "Y", "Y", "Au", "Y", "Y", "Au", "Y", "Y", "Au", "Y"], "cartesian_positions_angstrom": [[2.5, 4.207, -13.152], [2.462, 7.058, -12.964], [5.035, 1.911, -11.257], [5.034, 5.246, -10.784], [2.516, 3.451, -10.495], [2.516, -0.014, -10.147], [4.225, 1.263, -8.879], [0.81, 1.266, -8.88], [0.836, 3.77, -8.846], [4.196, 3.774, -8.846], [4.199, 6.3, -8.839], [0.833, 6.301, -8.839], [3.862, 5.036, -8.026], [1.165, 2.513, -8.036], [3.873, 2.514, -8.038], [1.17, 5.034, -8.029], [1.152, 0.006, -8.012], [3.88, 0.004, -8.011], [2.52, 2.52, -7.223], [2.514, 5.032, -7.22], [2.516, 0.004, -7.198], [5.035, 5.031, -7.033], [5.034, 0.005, -7.018], [5.036, 2.517, -7.034], [2.52, 3.778, -6.288], [2.515, 1.265, -6.289], [2.52, 6.29, -6.288], [5.033, 6.292, -6.179], [0.0, 3.774, -6.18], [5.038, 1.264, -6.176], [3.762, 6.296, -5.339], [1.274, 3.777, -5.342], [3.764, 3.772, -5.339], [1.274, 1.259, -5.337], [1.272, 6.293, -5.345], [3.762, 1.26, -5.345], [3.763, 5.036, -4.452], [1.273, -0.003, -4.451], [1.273, 5.037, -4.452], [1.273, 2.518, -4.451], [3.763, 2.513, -4.45], [3.763, 7.556, -4.45], [2.518, 0.0, -3.561], [2.518, 2.518, -3.561], [2.518, 5.036, -3.561], [0.0, 0.0, -3.561], [0.0, 2.518, -3.561], [0.0, 5.036, -3.561], [2.518, 1.259, -2.67], [2.518, 3.777, -2.67], [2.518, 6.294, -2.67], [0.0, 1.259, -2.67], [0.0, 3.777, -2.67], [5.036, 6.294, -2.67], [3.777, 6.294, -1.78], [3.777, 1.259, -1.78], [3.777, 3.777, -1.78], [1.259, 6.294, -1.78], [1.259, 1.259, -1.78], [1.259, 3.777, -1.78], [3.777, 7.553, -0.89], [3.777, 2.518, -0.89], [3.777, 5.036, -0.89], [1.259, 7.553, -0.89], [1.259, 2.518, -0.89], [1.259, 5.036, -0.89], [0.0, 5.036, 0.0], [0.0, 0.0, 0.0], [0.0, 2.518, 0.0], [2.518, 5.036, 0.0], [2.518, 0.0, 0.0], [2.518, 2.518, 0.0], [0.0, 6.294, 0.89], [0.0, 1.259, 0.89], [0.0, 3.777, 0.89], [2.518, 6.294, 0.89], [2.518, 1.259, 0.89], [2.518, 3.777, 0.89], [1.259, 3.777, 1.78], [1.259, 6.294, 1.78], [1.259, 1.259, 1.78], [3.777, 3.777, 1.78], [3.777, 6.294, 1.78], [3.777, 1.259, 1.78], [1.259, 5.036, 2.67], [1.259, 7.553, 2.67], [1.259, 2.518, 2.67], [3.777, 5.036, 2.67], [3.777, 7.553, 2.67], [3.777, 2.518, 2.67], [2.518, 2.518, 3.561], [2.518, 5.036, 3.561], [2.518, 0.0, 3.561], [5.036, 2.518, 3.561], [5.036, 5.036, 3.561], [5.036, 0.0, 3.561], [2.517, 6.294, 4.445], [2.518, 3.777, 4.445], [2.517, 1.259, 4.446], [5.035, 6.294, 4.456], [0.0, 1.259, 4.457], [-0.0, 3.777, 4.456], [1.273, 6.292, 5.34], [3.762, 3.775, 5.34], [3.762, 1.259, 5.341], [1.273, 1.259, 5.343], [1.274, 3.776, 5.341], [3.761, 6.294, 5.34], [1.274, 7.55, 6.23], [3.763, 2.519, 6.232], [1.274, 5.034, 6.232], [3.766, 5.035, 6.229], [1.274, 2.521, 6.233], [3.764, -0.002, 6.231], [0.001, -0.003, 7.07], [5.035, 2.521, 7.071], [5.036, 5.035, 7.072], [2.519, 0.002, 7.175], [2.519, 2.519, 7.178], [2.522, 5.037, 7.175], [5.034, 1.259, 7.911], [5.035, 6.289, 7.927], [0.001, 3.782, 7.928], [2.52, 1.26, 8.101], [2.518, 6.295, 8.097], [2.519, 3.78, 8.1], [1.166, 1.261, 8.898], [3.87, 1.261, 8.906], [1.159, 6.287, 8.916], [1.162, 3.784, 8.919], [3.878, 3.784, 8.926], [3.877, 6.288, 8.923], [0.829, 2.506, 9.735], [4.223, 2.503, 9.744], [0.812, 0.02, 9.737], [4.215, 0.015, 9.744], [0.856, 5.033, 9.792], [4.193, 5.037, 9.798], [2.53, 3.499, 11.144], [2.478, 6.563, 11.08], [0.061, 1.322, 11.712], [2.603, 0.692, 13.378], [1.289, 3.418, 13.734], [4.362, 5.759, 14.014], [3.917, 2.651, 15.182], [1.686, 4.814, 16.102], [1.581, 7.672, 16.031], [4.154, 5.519, 17.574], [4.08, 0.919, 17.583], [1.626, 2.898, 18.246], [1.642, 6.733, 19.637], [4.169, 4.601, 20.288], [4.161, 1.661, 20.39], [1.648, 3.86, 21.782], [1.642, 0.92, 21.958], [4.17, 6.409, 22.528], [4.167, 2.511, 23.913], [1.68, 4.54, 24.605], [1.654, 7.573, 24.762]]}}], "run_times": ["structure search with the learned potential PET-MAD (159 atoms): 882 s on 16 vCPUs (AMD EPYC).", "r²SCAN relaxation in our DFT code (159 atoms): 409 s on 16 vCPUs (Intel Xeon).", "r²SCAN single point in our DFT code (159 atoms): 243 s on 16 vCPUs (AMD EPYC)."]}